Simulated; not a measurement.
{"formula": "KDyS2", "space_group": "R-3m", "property": "point defect", "of": {"defect": "interstitial H"}, "method": {"name": "HSE06 supercell at one k-point, with the atoms held where r²SCAN+rVV10 left them after a search in PBEsol, and corrected for its size", "program": "VASP 6.6.1, with our DFT code for the band gap and the permittivities, and pydefect 0.10.1 for the correction", "known_error": "Hydrogen's levels were 0.09 eV from measured ones on average in eight semiconductors, though in wide gaps it came out deep where a shallow state is also seen."}, "notes": ["Charges from +1 to −1 were calculated, in a supercell of 48 atoms whose images lie 11.1 Å apart. There, at one mean-value k-point, away from Γ, VASP relaxed ten defect structures with PBEsol, and then, with r²SCAN+rVV10, the best at each charge that the defect held. A relaxation stops, often at its first step in the second functional, once it is predicted to gain under 4 meV more in the first or 8 meV in the second, and that gain is counted. One that runs out of steps may have up to 50 meV left. The size correction (after Kumagai and Oba) uses a static permittivity of 6.9 to 13.2 by axis.", "Only its likeliest places were calculated, so a lower one may have been missed. Only the nearest neighbours are listed, so longer bonds may be left out.", "The remaining notes are on the crystal's structure and ground state.", "Dy is calculated as trivalent, with its 4f electrons held in the core, so their moment and levels are left out. Its PAW file is pslibrary's, regenerated with an added f projector that was set by agreement with VASP.", "The gap in r²SCAN+rVV10 is usually too narrow, but the 4f levels that are left out, above all Pr's and Tb's, can really lie inside a wide gap, and make the real one narrower still."], "caution": "Some of these results are doubtful; see the notes after them.", "structure": {"cell": {"a": 4.016, "c": 21.791}, "sites": [["K", "3a", 0, 0, 0], ["Dy", "3b", 0, 0, 0.5], ["S", "6c", 0, 0, 0.2347]], "relaxed_in": "r²SCAN+rVV10", "starting_structure": "a measured one from the Crystallography Open Database"}, "values": {"host_band_gap_eV": 3.22, "stable_charges": [1, -1], "transition_levels": [{"charges": "+1/-1", "above_valence_band_eV": 2.16, "below_conduction_band_eV": 1.06}]}, "ground_state": {"method": "r²SCAN+rVV10", "program": "our DFT code", "energy_above_hull_meV_per_atom": 0, "magnetic_order_without_4f_moments": "none"}, "notes_on_the_results": {"notes": ["VASP then ran HSE06 on four of the defect's structures and on the perfect cell, with the atoms held. Those are the states that were stable in r²SCAN or might become so, and the hybrid hasn't tested any other charge. The valence-band top is the perfect cell's highest level, moved by r²SCAN's step from its k-point to the true top, and the gap of 3.2 eV is HSE06's by our DFT code. The 4f electrons of Dy are held in the core, so any band edge, level or trapping that they would bring is left out.", "As the Fermi level rises through the gap, the defect's charge goes from +1 to −1. (+1/−1) lies 2.16 eV above the valence-band top and 1.06 eV below the conduction-band bottom. It takes more than one electron at once (negative U), and there the charge 0 lies 0.66 eV higher.", "Counting from the valence-band top, the study from r²SCAN+rVV10's energies, in the same gap, has (+1/−1) at 2.07 eV.", "At a charge of +1, it has 1 S at 1.38 Å. At a charge of −1, it has 3 Dy at 2.22 Å and 4 S at 2.50 to 2.62 Å.", "HSE06 often makes so wide a gap too narrow, by a few tenths of an eV or, in the widest, by over 2 eV, so levels may lie further from one edge or both than is given, and one just inside the true gap may be missed.", "The remaining notes are on the crystal's structure and ground state.", "Learned potentials relaxed some other structures of this formula and put them higher, and DFT didn't calculate them, so one may still be lower."]}, "run_times": {"this_property": ["Our DFT code, r²SCAN single point, 2 runs (4 atoms): 6 s (108 k-points) and 8 s (400 k-points) on 4 vCPUs (AMD EPYC).", "Our DFT code, r²SCAN single point with band energies, 3 runs (4 atoms): from 6 s (108 k-points, bands at 8 k-points) to 8 s (108 k-points, bands at 68 k-points) on 4 vCPUs (AMD EPYC), summing to 20 s.", "Our DFT code, HSE06 single point (4 atoms, 108 k-points): 11 s on 16 vCPUs (AMD EPYC).", "Our DFT code, r²SCAN DFPT Γ-point phonons, permittivity and Born charges with their ground state (4 atoms, 108 k-points, 256-point k-mesh for the field's response in a reduced basis, 400-point k-mesh for the sum of the electric susceptibility): 2.8 min on 4 vCPUs (AMD EPYC).", "pydefect, finite-size charge corrections, 16 runs: 2 to 3 s each on 4 vCPUs (AMD EPYC), summing to 33 s.", "Its runs, timed or not, include those on the perfect crystal, and the semilocal search for the defect's structures."]}}